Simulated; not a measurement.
{"formula": "Ag3(PO4)2", "space_group": "P1", "property": "electric field gradients and quadrupole couplings", "method": {"name": "r²SCAN", "program": "dft", "known_error": "In our tests on 74 crystals, none a known magnet or with a U, 83 quadrupole couplings lay typically 10% from the measured ones, but small ones can be far off, and in four salts with nearly degenerate d orbitals Fe's Mössbauer splittings were mostly 1.6 to 3 times too large."}, "notes": ["The gradients are for atoms at rest. Vzz is the tensor's principal value of largest size. A coupling is the size of eQVzz/h, for the isotope's tabulated quadrupole moment Q (Stone, IAEA, INDC(NDS)-0833, 2021). A site's number counts its element's sites in the structure's order.", "The gradients are those of the magnetic state, whose order, uneven filling of the orbitals or slight distortion can give a site a gradient or an asymmetry that the structure's symmetry forbids. Where it makes a site's atoms differ, the largest is given. An NQR line leaves out the hyperfine field of that order, which would split it.", "The remaining notes are on the crystal's structure and ground state.", "r²SCAN can choose the wrong magnetic order, or give one to a crystal that really has none."], "caution": "Some of these results are doubtful; see the notes after them.", "structure": {"cell": {"a": 5.703, "b": 5.78, "c": 5.816, "alpha": 85.1, "beta": 83.94, "gamma": 84.74}, "sites": [["Ag", "1a", 0, 0, 0], ["Ag", "1a", 0.2454, 0.4762, 0.2244], ["Ag", "1a", 0.5534, 0.7105, 0.6893], ["P", "1a", 0.0397, 0.5059, 0.7184], ["P", "1a", 0.4972, 0.9719, 0.1852], ["O", "1a", 0.1399, 0.3511, 0.9226], ["O", "1a", 0.2566, 0.5985, 0.5587], ["O", "1a", 0.3047, 0.1059, 0.3354], ["O", "1a", 0.3547, 0.8181, 0.0328], ["O", "1a", 0.6415, 0.1354, 0.0147], ["O", "1a", 0.6655, 0.8057, 0.3203], ["O", "1a", 0.8876, 0.7202, 0.818], ["O", "1a", 0.8943, 0.3818, 0.5773]], "relaxed_in": "r²SCAN", "starting_structure": "a calculated one from the Materials Project"}, "values": {"sites": {"Ag1": {"Vzz_1e21_V_per_m2": 7.16, "asymmetry": 0.26}, "Ag2": {"Vzz_1e21_V_per_m2": -3.88, "asymmetry": 0.67}, "Ag3": {"Vzz_1e21_V_per_m2": -5.2, "asymmetry": 0.98}, "P1": {"Vzz_1e21_V_per_m2": -3.46, "asymmetry": 0.25}, "P2": {"Vzz_1e21_V_per_m2": 4.07, "asymmetry": 0.33}, "O1": {"Vzz_1e21_V_per_m2": -10.2, "asymmetry": 0.45, "Vzz_axis": "at 84° to its shortest bond (to P)", "isotope": "17O", "quadrupole_coupling_size_MHz": 6.29, "highest_NQR_line_MHz": 1.82}, "O2": {"Vzz_1e21_V_per_m2": -12.3, "asymmetry": 0.11, "Vzz_axis": "at 87° to its shortest bond (to P)", "isotope": "17O", "quadrupole_coupling_size_MHz": 7.61, "highest_NQR_line_MHz": 2.28}, "O3": {"Vzz_1e21_V_per_m2": 7.06, "asymmetry": 0.95, "Vzz_axis": "at 26° to its shortest bond (to P)", "isotope": "17O", "quadrupole_coupling_size_MHz": 4.37, "highest_NQR_line_MHz": 1.17}, "O4": {"Vzz_1e21_V_per_m2": 5.16, "asymmetry": 0.68, "Vzz_axis": "towards a neighbouring P", "isotope": "17O", "quadrupole_coupling_size_MHz": 3.2, "highest_NQR_line_MHz": 0.892}, "O5": {"Vzz_1e21_V_per_m2": -8.9, "asymmetry": 0.72, "Vzz_axis": "at 86° to its shortest bond (to P)", "isotope": "17O", "quadrupole_coupling_size_MHz": 5.51, "highest_NQR_line_MHz": 1.53}, "O6": {"Vzz_1e21_V_per_m2": -7.81, "asymmetry": 0.84, "Vzz_axis": "at 86° to its shortest bond (to P)", "isotope": "17O", "quadrupole_coupling_size_MHz": 4.84, "highest_NQR_line_MHz": 1.31}, "O7": {"Vzz_1e21_V_per_m2": -11.6, "asymmetry": 0.02, "Vzz_axis": "at 89° to its shortest bond (to P)", "isotope": "17O", "quadrupole_coupling_size_MHz": 7.18, "highest_NQR_line_MHz": 2.15}, "O8": {"Vzz_1e21_V_per_m2": 5.25, "asymmetry": 0.49, "Vzz_axis": "towards a neighbouring P", "isotope": "17O", "quadrupole_coupling_size_MHz": 3.25, "highest_NQR_line_MHz": 0.934}}}, "ground_state": {"method": "r²SCAN", "program": "dft", "energy_above_hull_meV_per_atom": 92, "magnetic_order": "antiferromagnetic"}, "notes_on_the_results": {"notes": ["By Löwdin's projections, O1's p orbital along the axis of Vzz holds 1.84 electrons, and the two across it 1.62 each on average; O2's p orbital along the axis of Vzz holds 1.87 electrons, and the two across it 1.59 each on average; O7's p orbital along the axis of Vzz holds 1.86 electrons, and the two across it 1.60 each on average. These counts move charge from anions to cations, so they compare only between sites with like neighbours, and to about 0.03 electron. In our tests such counts followed large changes of a gradient, but not always those of about 10%.", "Where the asymmetry is near 1, Vzz's sign and axis say little.", "The remaining notes are on the crystal's structure and ground state.", "The crystal's relaxation began in space group R3 with 13 atoms in the primitive cell, and didn't keep that symmetry.", "Another structure of this formula, one built by analogy with a form of Cr₃P₂O₈, in space group P2_1/c, lies 70 meV per atom below the crystal.", "Without a U, the gap in r²SCAN of a compound with moments on an open d shell can be several times too narrow."]}, "run_times": {"this_property": ["r²SCAN single point with electric field gradients (26 atoms, 324 k-points, spin-polarised): 3.4 min on 16 vCPUs (AMD EPYC).", "r²SCAN single point (26 atoms, 324 k-points, spin-polarised): 5.0 min on 16 vCPUs (AMD EPYC).", "Together these used 2.2 vCPU-hours."]}}